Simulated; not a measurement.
{"formula": "Sc2Ni5B4", "space_group": "C2", "property": "orbital make-up of the electronic states", "method": {"name": "r²SCAN, with Löwdin's projections of the states", "program": "our DFT code", "known_error": "In our tests on 61 crystals, our DFT code and VASP agreed within 0.05 eV on a centre and 1 point on a share nine times in ten, but another choice of orbitals often changes a share by 10 to 60% of itself, and typically moves a centre by 0.1 eV, or by 0.3 for an early metal's d and 0.7 for a metal's p."}, "notes": ["Our DFT code projects the states on free atoms' orbitals, made orthogonal by Löwdin's method, and our own script averages over energy, so counts and shares are approximate.", "A shell's centre is the mean energy of the middle 80% of its filled states, over all its element's atoms, and its marks are the means around their 10% and 90% points. Its count includes its share of the bonds, so a formally empty shell has one too.", "Energies are from the Fermi level, and states are counted down to −12 eV, or −17 for Sc 3d and B 2p. A shell may have gaps between its marks, so its centre is a mean and needn't be a level. Weight in a distant band can pull a mark far out, and the centre too.", "Densities of states are of both spins, and are converged to about 5%, except beside narrow peaks and in dips. Those at the Fermi level are averaged over about 0.1 eV, so beside a steep edge they take in its tail.", "The rest of the states lies in shells that aren't named, such as most elements' outer s, or in no orbital, as between the atoms. Most metals' empty p shells aren't projected on, so their neighbours' counts and shares take in part of that weight.", "The d shell of Sc is wide enough to take in part of the neighbours' states, so its weight in the filled states and at the Fermi level can be too high."], "structure": {"cell": {"a": 4.803, "b": 10.965, "c": 4.949, "beta": 118.46}, "sites": [["Sc", "2a", 0, 0, 0], ["Sc", "2a", 0, 0.298, 0], ["Ni", "2a", 0, 0.6849, 0], ["Ni", "2b", 0, 0.1619, 0.5], ["Ni", "2b", 0, 0.3967, 0.5], ["Ni", "2b", 0, 0.6179, 0.5], ["Ni", "2b", 0, 0.9376, 0.5], ["B", "4c", 0.0949, 0.515, 0.2017], ["B", "4c", 0.1229, 0.78, 0.3889]], "relaxed_in": "r²SCAN", "starting_structure": "a calculated one from the Alexandria database"}, "values": {"filled_shells": {"Sc 3d": {"electrons_per_atom": 1.8, "centre_eV": -2.68, "lower_mark_eV": -7.1, "upper_mark_eV": -0.2}, "Ni 3d": {"electrons_per_atom": 8.7, "centre_eV": -2.73, "lower_mark_eV": -4.8, "upper_mark_eV": -1.2}, "B 2p": {"electrons_per_atom": 2.8, "centre_eV": -4.37, "lower_mark_eV": -7.7, "upper_mark_eV": -1.1}}, "states_at_the_fermi_level_per_eV_per_atom": 0.61, "mean_states_per_eV_per_atom_in_ranges_from_the_fermi_level": {"−1.5 to 0 eV": 0.58, "−0.3 to 0 eV": 0.57, "0 to 0.3 eV": 0.54, "0 to 1.5 eV": 0.46}, "shares_at_the_fermi_level_percent": {"Ni 3d": 45, "Sc 3d": 27, "B 2p": 19, "the rest": 9}, "states_at_the_fermi_level_per_eV_per_atom_of_its_element": {"Sc 3d": 0.9, "Ni 3d": 0.61, "B 2p": 0.31}}, "ground_state": {"method": "r²SCAN", "program": "our DFT code", "energy_above_hull_meV_per_atom": 58, "magnetic_order": "none"}, "notes_on_the_results": {"notes": ["Within 1.5 eV of the Fermi level the density of states, per eV and atom and averaged over about 0.1 eV, is highest (1.23) at the lower end of that range. Within 1.5 eV of the Fermi level it is lowest (0.32) at −0.65 eV."]}, "run_times": {"this_property": ["Our DFT code, r²SCAN single point with density of states (11 atoms, 648 k-points, 4,335-point k-mesh for the density of states): 1.7 min on 16 vCPUs (AMD EPYC)."]}}